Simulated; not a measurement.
{"formula": "NiPt2Sn4", "space_group": "C2/m", "property": "orbital make-up of the electronic states", "method": {"name": "r²SCAN, with Löwdin's projections of the states", "program": "our DFT code", "known_error": "In our tests on 61 crystals, our DFT code and VASP agreed within 0.05 eV on a centre and 1 point on a share nine times in ten, but another choice of orbitals often changes a share by 10 to 60% of itself, and typically moves a centre by 0.1 eV, or by 0.3 for an early metal's d and 0.7 for a metal's p."}, "notes": ["Our DFT code projects the states on free atoms' orbitals, made orthogonal by Löwdin's method, and our own script averages over energy, so counts and shares are approximate.", "A shell's centre is the mean energy of the middle 80% of its filled states, over all its element's atoms, and its marks are the means around their 10% and 90% points. Its count includes its share of the bonds, so a formally empty shell has one too.", "Energies are from the Fermi level, and states are counted down to −12 eV, or −17 for Sn 5s and Sn 5p. A shell may have gaps between its marks, so its centre is a mean and needn't be a level. Weight in a distant band can pull a mark far out, and the centre too.", "Densities of states are of both spins, and are converged to about 5%, except beside narrow peaks and in dips. Those at the Fermi level are averaged over about 0.1 eV, so beside a steep edge they take in its tail.", "The rest of the states lies in shells that aren't named, such as most elements' outer s, or in no orbital, as between the atoms. Most metals' empty p shells aren't projected on, so their neighbours' counts and shares take in part of that weight.", "These states are calculated without spin–orbit coupling, which would split Pt 5d and Sn 5p."], "caution": "The crystal's structure or ground state is in some doubt; see the notes after the results.", "values": {"filled_shells": {"Ni 3d": {"electrons_per_atom": 8.9, "centre_eV": -1.93, "lower_mark_eV": -3.4, "upper_mark_eV": -1.0}, "Pt 5d": {"electrons_per_atom": 9.0, "centre_eV": -3.61, "lower_mark_eV": -5.4, "upper_mark_eV": -2.0}, "Sn 5s": {"electrons_per_atom": 1.5, "centre_eV": -7.29, "lower_mark_eV": -9.8, "upper_mark_eV": -2.2}, "Sn 5p": {"electrons_per_atom": 2.5, "centre_eV": -3.36, "lower_mark_eV": -7.4, "upper_mark_eV": -0.6}}, "states_at_the_fermi_level_per_eV_per_atom": 0.44, "mean_states_per_eV_per_atom_in_ranges_from_the_fermi_level": {"−1.5 to 0 eV": 0.56, "−0.3 to 0 eV": 0.44, "0 to 0.3 eV": 0.38, "0 to 1.5 eV": 0.34}, "shares_at_the_fermi_level_percent": {"Sn 5p": 53, "Ni 3d": 17, "Pt 5d": 15, "Sn 5s": 9, "the rest": 7}, "states_at_the_fermi_level_per_eV_per_atom_of_its_element": {"Ni 3d": 0.53, "Pt 5d": 0.22, "Sn 5s": 0.069, "Sn 5p": 0.4}}, "structure": {"cell": {"a": 12.793, "b": 3.941, "c": 6.615, "beta": 120.25}, "sites": [["Ni", "2a", 0, 0, 0], ["Pt", "4i", 0.2469, 0, 0.2607], ["Sn", "4i", 0.106, 0, 0.4604], ["Sn", "4i", 0.3795, 0, 0.0498]], "relaxed_in": "r²SCAN", "starting_structure": "a calculated one from the Alexandria database"}, "ground_state": {"method": "r²SCAN", "program": "our DFT code", "energy_above_hull_meV_per_atom": 56, "magnetic_order": "none"}, "notes_on_the_results": {"notes": ["Within 1.5 eV of the Fermi level the density of states, per eV and atom and averaged over about 0.1 eV, is highest (0.83) at the lower end of that range. Within 1.5 eV of the Fermi level it is lowest (0.30) at +0.55 eV.", "The remaining notes are on the crystal's structure and ground state.", "Another structure of this formula, one from Alexandria in space group R-3m, lies 29 meV per atom below the crystal."]}, "run_times": {"this_property": ["Our DFT code, r²SCAN single point with density of states (7 atoms, 600 k-points, 3,888-point k-mesh for the density of states): 33 s on 16 vCPUs (AMD EPYC)."]}}